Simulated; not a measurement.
{"formula": "NiPt5", "space_group": "P4/mmm", "property": "relaxed structure and formation energy", "method": {"name": "r²SCAN", "program": "dft", "known_error": "On magnetic metals in our tests, it missed measured formation enthalpies by 0.08 eV per atom and volumes by 2% on average. Its competing phases and elements may have used one too. Put on one zero, their energies agreed within 0.13 meV per atom in nine of ten, but about one magnetic run in fifty ended in another state."}, "notes": ["A learned potential took the relaxation's first steps, and DFT finished it. No distortion of lower symmetry was looked for, except any that an order of spins or orbitals brings, so the crystal may be unstable against one.", "The values with spin–orbit coupling rest on a further run, with no atom moved and the spins started along c. All the others leave it out.", "The hull is built from a list of measured and predicted phases of these elements, in the same method. Most of those were relaxed by a learned potential and then loosely by DFT, which in a few left the potential's cell as it was.", "In our tests the cohesive energies of 22 transition metals missed by 0.4 eV per atom on average, and a compound carries its elements' errors in proportion.", "The states at the Fermi level are averaged over about 0.1 eV.", "A label such as Pt1 counts that element's sites, in the structure's order.", "The formation energy is relative to ferromagnetic fcc Ni and fcc Pt.", "r²SCAN can give a metal moments that are too large, or that the real one lacks, and can choose the wrong order."], "structure": {"cell": {"a": 2.756, "c": 11.534}, "sites": [["Ni", "1a", 0, 0, 0], ["Pt", "1d", 0.5, 0.5, 0.5], ["Pt", "2g", 0, 0, 0.326], ["Pt", "2h", 0.5, 0.5, 0.149]], "relaxed_in": "r²SCAN", "before_relaxation": {"source": "a calculated one from the Alexandria database", "space_group": "P4/mmm", "cell": {"a": 2.771, "c": 11.698}, "sites": [["Ni", "1a", 0, 0, 0], ["Pt", "1d", 0.5, 0.5, 0.5], ["Pt", "2g", 0, 0, 0.3256], ["Pt", "2h", 0.5, 0.5, 0.1498]]}}, "values": {"formation_energy_eV_per_atom": -0.059, "energy_above_hull_meV_per_atom": 11, "cohesive_energy_eV_per_atom": 5.57, "band_gap_eV": 0.0, "states_at_fermi_level_per_eV_per_atom": 1.05, "unenhanced_sommerfeld_coefficient_mJ_per_K2_per_mol_of_atoms": 2.47, "density_g_per_cm3": 19.6, "volume_Å3_per_atom": 14.6, "magnetic_order": "ferromagnetic", "kind_of_order_is_decided_in_this_method": true, "net_moment_μB_per_formula_unit": 2.8, "formation_energy_with_spin_orbit_eV_per_atom": -0.05, "band_gap_with_spin_orbit_eV": 0.0, "states_at_fermi_level_with_spin_orbit_per_eV_per_atom": 1.14, "dimensions_of_bonding": 3, "is_polar": false, "nearest_neighbours_Å": {"Ni–Pt": 2.6, "Pt–Pt": 2.76}, "neighbours": {"Ni": "8 Pt at 2.60 Å and 4 Ni at 2.76 Å [cuboctahedron]", "Pt1": "12 Pt (4 at 2.76 and 8 at 2.80 Å) [cuboctahedron]", "Pt2": "12 Pt (4 at 2.76, 4 at 2.80 and 4 at 2.82 Å) [cuboctahedron]", "Pt3": "4 Ni at 2.60 Å and 8 Pt (4 at 2.76 and 4 at 2.82 Å) [cuboctahedron]"}, "lowest_mixture_of_other_formulas": [{"formula": "Ni2Pt7", "space_group": "P-31m", "share_of_atoms": 0.75, "formation_energy_eV_per_atom": -0.093, "structure_is_from": "Alexandria"}, {"formula": "Pt", "share_of_atoms": 0.25}], "energy_above_that_mixture_meV_per_atom": 11}, "notes_on_the_results": {"notes": ["Another structure of this formula, one from Alexandria in space group Cmmm, lies 11 meV per atom below the crystal. That structure has a formation energy of −0.070 eV per atom and 14.7 Å³ per atom, and is listed with 6 atoms in its primitive cell. On its own mesh of k-points, that structure's gap is zero in r²SCAN."]}, "run_times": {"relaxation_and_ground_state": ["The learned potential PET-OMat, first guess at the structure, which DFT may not use (6 atoms): 8 s on 4 vCPUs (AMD EPYC).", "r²SCAN single point, 9 runs: from 8 s (6 atoms, 484 k-points, light settings) to 55 s (12 atoms, 256 k-points, spin-polarised, light settings) on 4 vCPUs (AMD EPYC), summing to 4.2 min.", "r²SCAN single point, 8 runs (spin-polarised): from 12 s (12 atoms, 256 k-points, light settings) to 31 s (24 atoms, 128 k-points, light settings) on 16 vCPUs (AMD EPYC), summing to 2.6 min.", "r²SCAN relaxation, 4 runs (spin-polarised): from 12 s (6 atoms, 484 k-points, 5 steps) to 43 s (12 atoms, 648 k-points, 5 steps) on 16 vCPUs (AMD EPYC), summing to 90 s.", "r²SCAN single point, 4 runs (spin-polarised, light settings): from 25 s (6 atoms, 484 k-points) to 51 s (12 atoms, 242 k-points) on 4 vCPUs (AMD EPYC), summing to 2.5 min.", "r²SCAN single point with band energies (6 atoms, 1,296 k-points, bands at 241 k-points, spin-polarised): 22 s on 16 vCPUs (AMD EPYC).", "r²SCAN single point with density of states (6 atoms, 363 k-points, 2,904-point k-mesh for the density of states, spin-polarised): 14 s on 16 vCPUs (AMD EPYC).", "r²SCAN+SOC single point with density of states (6 atoms, 363 k-points, 2,904-point k-mesh for the density of states): 80 s on 16 vCPUs (AMD EPYC).", "Together these used 2.1 vCPU-hours."]}}